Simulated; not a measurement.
{"fragment": "HCO", "formula": "CHO", "face": "Rh(100)", "about": "Part of a network of reactions for the thermal atomic layer deposition of Rh on itself. The slab was cut from the crystal at rev-vdW-DF2's lattice (a = 3.811 Å), and is 7.6 Å thick, with its lowest 60% of atoms held. In rev-vdW-DF2 its surface energy is 14% above that of the lowest face that was tried, (111). In rev-vdW-DF2's tests of this slab with Cl, CO and an adatom, a finer k-mesh than the energies' moved an energy of adsorption by up to 0.01 eV (0.6%), a wider cell (where the site was the same) by 0.007 eV (0.4%), and more held layers by 0.02 eV (1.1%), where the percentages are of those energies' mean size.", "method": "Plane-wave PAW DFT. rev-vdW-DF2 made the structures and vibrations, from starts that learned potentials proposed, and r²SCAN+rVV10, optB88-vdW and RPBE are single points on those structures. optB88-vdW is close kin to rev-vdW-DF2, so their agreement shows little, and RPBE has no dispersion, so it binds large fragments too weakly. A star marks what is adsorbed. Each fragment is alone in its cell on a clean face, where a film that grows is crowded and rough. Energies are electronic, with no zero-point energy unless they say so. The slab is Rh80, with its lowest 48 atoms held, in a cell of 1.16 nm² by 22.5 Å, with a dipole correction. Its k-mesh is 2×2 shifted for structures and 3×3 for energies, which are extrapolated from a Gaussian smearing of 0.2 eV. Each energy had a search for lower electronic states. rev-vdW-DF2's also tested for a magnet, and the other methods have spin only where it found one. Free molecules and solids were relaxed in rev-vdW-DF2 too, in cells and meshes of their own, and each method has one cutoff for them and the slab. Atoms count as bonded within 1.22 times the sum of their covalent radii plus 0.1 Å, and hollows of different stacking aren't told apart. Wavenumbers are with the slab held still, so by the reduced mass the stretch of a bond to one of its atoms is too low, by up to about half where that atom is much the lighter.", "search": "The learned potential PET-MAD relaxed 40 starts, which were made by docking it at random sites. It then tried 16 changes to the lowest. Another learned potential relaxed 96 more starts. DFT relaxed 2 of the proposed structures.", "known_errors": ["Against 9 binding energies of H, O and small molecules on Ru, Rh and Ir, derived from measurements, the mean absolute error was 0.33 eV (29% of the mean size) in rev-vdW-DF2, 0.49 (43%) in r²SCAN+rVV10, 0.33 (29%) in optB88-vdW and 0.29 (25%) in RPBE. In rev-vdW-DF2, all of them were too strong. RPBE's error is mostly that of NH₃ and two alkanes, which it binds too weakly or not at all. In rev-vdW-DF2, 7 differences between them of over 0.2 eV (0.61 on average) were 25% off, and 100% had the right sign. So rev-vdW-DF2 missed our pass mark (0.2 eV and 25%, with differences under 50% off and 85% right in sign). Trends between faces are barely tested. No measured case had a halogen, a precursor or a large ligand, or was on Mo or a compound.", "A random 75 early fragments were searched again, about three times as hard and from another seed. In rev-vdW-DF2 that found a state over 0.1 eV lower (3% of a mean formation energy) in 6 of them, by at most 0.8 eV. The larger ones among them had had about 50 to 65 starts on PET-MAD, where later ones have 112."], "first_starts_that_became_something_else_on_PET-MAD": {"CO* + H*": 4}, "formation_energy_eV": {"reaction": "CH4(g) + H2O(g) → HCO* + 2.5 H2(g)", "rev-vdW-DF2": 0.76, "r²SCAN+rVV10": 0.76, "optB88-vdW": 0.74, "RPBE": 1.55, "range": "0.81 eV, 85% of their mean size (0.02 eV without RPBE)", "signs": "agree"}, "in_rev-vdW-DF2": {"bonded": "C to 2 Rh; O to 2 Rh", "bonds_to_the_slab_Å": {"C1–Rh(s)": [2.04, 2.04], "O3–Rh(s)": [2.13, 2.13]}, "own_bonds_Å": {"C1–H2": 1.11, "C1–O3": 1.35}, "bader_charge_e": -0.51, "bader_charges_e": {"C1": 0.37, "H2": 0.08, "O3": -0.97}, "work_function_eV": {"clean": 5.37, "with_it": 5.26}, "d_band_centre_of_the_bonded_atoms_when_clean_eV": -1.69, "largest_move_of_a_slab_atom_Å": 0.09, "wavenumbers_cm-1": "243 280 350 387 519 653 1031 1152 2886", "poses_and_their_eV_above_it_on_the_structures_mesh": [["C to 2 Rh; O to 2 Rh", 0.0], ["C to 1 Rh; O to 1 Rh", 0.37]], "structure_Å": "C1 0.00 0.00 1.44; H2 0.00 -0.51 2.43; O3 0.00 1.34 1.55; Rh(s) 1.33 -0.75 0.08; Rh(s) -1.33 -0.75 0.08; Rh(s) 1.39 1.95 0.06; Rh(s) -1.39 1.95 0.06"}, "run_times": ["a search for a fragment's poses with the learned potential PET-MAD (83 atoms): 413 s on 16 vCPUs (Intel Xeon).", "relaxations with a learned potential, and not DFT (83 atoms): 17 s on one shared H100.", "rev-vdW-DF2 relaxation of a slab, 3 runs (80 to 83 atoms): 67 to 392 s each on 16 vCPUs (Intel Xeon).", "rev-vdW-DF2 single point on a slab, with a search for lower electronic states, 3 runs (80 to 83 atoms): 26 to 764 s each on 16 vCPUs (AMD EPYC).", "r²SCAN+rVV10 single point on a slab, with a search for lower electronic states, 2 runs (80 to 83 atoms): 253 to 309 s each on 16 vCPUs (AMD EPYC, Intel Xeon).", "optB88-vdW single point on a slab, with a search for lower electronic states, 2 runs (80 to 83 atoms): 59 to 98 s each on 16 vCPUs (AMD EPYC, Intel Xeon).", "RPBE single point on a slab, with a search for lower electronic states, 2 runs (80 to 83 atoms): 41 to 128 s each on 16 vCPUs (Intel Xeon).", "rev-vdW-DF2 force constants of an adsorbate by finite differences in the DFT code (83 atoms): 801 s on 16 vCPUs (Intel Xeon)."]}